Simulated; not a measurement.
{"formula": "BaTa6O16", "space_group": "Amm2", "property": "vacancy", "of": {"defect": "Ba vacancy", "charge": 0}, "method": {"name": "r²SCAN supercell, relaxed in a fixed cell", "program": "dft", "known_error": "In 25 pure metals the vacancy's energy was 0.3 eV from the measured one on average and up to 1.1 eV off, and five vacancies other than O's in compounds with a gap were 0.2 to 1.1 eV too low; no alloy or metallic compound was checked, and of magnetic compounds only two oxides, whose O vacancies were 0.3 and 0.9 eV too high."}, "notes": ["It is in a supercell of 92 atoms that repeats every 10.3 Å.", "In the compound the chemical potential of Ba is at most its element's, and wherever it is lower, the vacancy costs less by as much.", "Only the neutral defect was calculated, though in a crystal with a gap a charged one may cost less.", "The values leave out spin–orbit coupling.", "The remaining notes are on the crystal's structure and ground state.", "The gap in r²SCAN is typically 20 to 30% too narrow, by our tests."], "caution": "Some of these results are doubtful; see the notes after them.", "values": {"formation_energy_with_its_atom_put_in_its_element_eV": 8.85, "the_same_with_no_atom_moved_eV": 9.9, "element_as": "bcc Ba (space group Im-3m)", "change_of_net_moment_muB": null}, "structure": {"cell": {"a": 3.882, "b": 10.283, "c": 15.124}, "sites": [["Ba", "2a", 0, 0, -0.0001], ["Ta", "2b", 0.5, 0, 0.1943], ["Ta", "2b", 0.5, 0, 0.4074], ["Ta", "4e", 0.5, 0.1852, 0.5848], ["Ta", "4e", 0.5, 0.1858, 0.8334], ["O", "2a", 0, 0, 0.1856], ["O", "2a", 0, 0, 0.4032], ["O", "2b", 0.5, 0, 0.5427], ["O", "2b", 0.5, 0, 0.8777], ["O", "4d", 0, 0.1763, 0.8515], ["O", "4d", 0, 0.1908, 0.5812], ["O", "4e", 0.5, 0.1225, 0.2944], ["O", "4e", 0.5, 0.1269, 0.0951], ["O", "4e", 0.5, 0.1504, 0.7112], ["O", "4e", 0.5, 0.1983, 0.4473]], "relaxed_in": "r²SCAN", "starting_structure": "a calculated one from the Materials Project"}, "ground_state": {"method": "r²SCAN", "program": "dft", "energy_above_hull_meV_per_atom": 7, "magnetic_order": "none"}, "notes_on_the_results": {"notes": ["Relaxing moves the nearest atoms: 9 O by 0.02 to 0.17 Å outwards.", "It has no moment. A state with 1.8 μB lies 0.03 eV lower in this cell. It was set aside, since it lies higher once each has its estimated correction for band filling. That estimate is rough for such a vacancy, so its moment is unsure. The crystal's gap in r²SCAN is 2.75 eV, and the vacancy leaves 2.0 holes in the valence band or near it. Electrons or holes crowd the band of so small a cell, and an estimate of that, 0.45 eV, has been taken off the energy. Even so, the vacancy's energy can lie 0.5 eV from a lone one's.", "Many real oxides, nitrides and halides trap a hole on one or two anions beside a cation's vacancy, and a functional without exact exchange tends to spread it. So such a vacancy's empty levels may lie much deeper in the gap, and nothing here shows that it is a shallow acceptor.", "A learned potential (PET-OMat) gave DFT its first guess, and found no other low minimum by pushing the atoms around this vacancy. Four further starting structures for DFT had a new bond between two of the vacancy's anions. Those gave no clearly lower form. Also relaxed: the same site from a starting structure with bonded anions, 0.95 eV higher (its largest move is O's 0.80 Å and its shortest new contact is O–O at 1.49 Å); the same site from a starting structure with bonded anions, 1.05 eV higher (its largest move is O's 1.26 Å and its shortest new contact is O–O at 1.48 Å); the same site from a starting structure with bonded anions, 1.28 eV higher (its largest move is O's 0.95 Å and its shortest new contact is O–O at 1.49 Å); the same site from a starting structure with bonded anions, 2.81 eV higher."]}, "run_times": {"this_property": ["The learned potential PET-OMat, relaxations of a supercell with a vacancy (91 atoms, 1 defect position): 92 s on 16 vCPUs (Intel Xeon).", "r²SCAN relaxation in a fixed cell, 7 runs (4 k-points): from 26 s (91 atoms, 5 steps) to 63 s (91 atoms, 13 steps) on 16 vCPUs (AMD EPYC), summing to 5.6 min.", "r²SCAN single point, 11 runs (91 atoms): from 32 s (4 k-points, spin-polarised) to 54 s (3×3×3 k-mesh) on 16 vCPUs, summing to 7.0 min.", "r²SCAN single point, 3 runs: from 14 s (23 atoms, 16 k-points) to 63 s (91 atoms, 4 k-points) on 4 vCPUs (AMD EPYC), summing to 1.9 min.", "Together these used 3.9 vCPU-hours.", "Its runs, timed or not, include those on the perfect crystal, but not any shared ones behind its element's energy."]}}